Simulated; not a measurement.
{"formula": "La6Se5S", "space_group": "C2/m", "property": "orbital make-up of the electronic states", "method": {"name": "r²SCAN+rVV10, with Löwdin's projections of the states", "program": "our DFT code", "known_error": "In our tests on 61 crystals, our DFT code and VASP agreed within 0.05 eV on a centre and 1 point on a share nine times in ten, but another choice of orbitals often changes a share by 10 to 60% of itself, and typically moves a centre by 0.1 eV, or by 0.3 for an early metal's d and 0.7 for a metal's p."}, "notes": ["Our DFT code projects the states on free atoms' orbitals, made orthogonal by Löwdin's method, and our own script averages over energy, so counts and shares are approximate.", "A shell's centre is the mean energy of the middle 80% of its filled states, over all its element's atoms, and its marks are the means around their 10% and 90% points. Its count includes its share of the bonds, so a formally empty shell has one too.", "Energies are from the Fermi level, and states are counted down to −12 eV, or −17 for La 5d, Se 4p and S 3p. A shell may have gaps between its marks, so its centre is a mean and needn't be a level. Weight in a distant band can pull a mark far out, and the centre too.", "Densities of states are of both spins, and are converged to about 5%, except beside narrow peaks and in dips. Those at the Fermi level are averaged over about 0.1 eV, so beside a steep edge they take in its tail.", "The rest of the states lies in shells that aren't named, such as most elements' outer s, or in no orbital, as between the atoms. Most metals' empty p shells aren't projected on, so their neighbours' counts and shares take in part of that weight.", "The d shell of La is wide enough to take in part of the neighbours' states, so its weight in the filled states and at the Fermi level can be too high.", "The f shell of La is empty in the free atom, so its count is mixed in from other states, and its weight in the filled states and at the Fermi level depends much on the projection.", "These states are calculated without spin–orbit coupling, which would split Se 4p."], "values": {"filled_shells": {"La 5d": {"electrons_per_atom": 2.1, "centre_eV": null, "lower_mark_eV": null, "upper_mark_eV": -0.3}, "La 4f": {"electrons_per_atom": 0.2, "centre_eV": -2.3, "lower_mark_eV": -4.8, "upper_mark_eV": -0.1}, "Se 4p": {"electrons_per_atom": 4.4, "centre_eV": -4.43, "lower_mark_eV": -5.3, "upper_mark_eV": -3.7}, "S 3p": {"electrons_per_atom": 4.4, "centre_eV": -4.76, "lower_mark_eV": -5.5, "upper_mark_eV": -4.0}}, "states_at_the_fermi_level_per_eV_per_atom": 0.58, "mean_states_per_eV_per_atom_in_ranges_from_the_fermi_level": {"−1.5 to 0 eV": 0.32, "−0.3 to 0 eV": 0.5, "0 to 0.3 eV": 0.62, "0 to 1.5 eV": 1.21}, "shares_at_the_fermi_level_percent": {"La 5d": 71, "La 4f": 18, "Se 4p": 5, "S 3p": 1, "the rest": 6}, "states_at_the_fermi_level_per_eV_per_atom_of_its_element": {"La 5d": 0.82, "La 4f": 0.21, "Se 4p": 0.066, "S 3p": 0.056}}, "structure": {"cell": {"a": 7.409, "b": 12.82, "c": 7.403, "beta": 109.49}, "sites": [["La", "4i", 0.2568, 0, 0.7433], ["La", "8j", 0.2423, 0.3379, 0.7412], ["Se", "2a", 0, 0, 0], ["Se", "4g", 0, 0.3298, 0], ["Se", "4h", 0, 0.1662, 0.5], ["S", "2d", 0, 0.5, 0.5]], "relaxed_in": "r²SCAN+rVV10", "starting_structure": "a calculated one from the Alexandria database"}, "ground_state": {"method": "r²SCAN+rVV10", "program": "our DFT code", "energy_above_hull_meV_per_atom": 3, "magnetic_order": "none"}, "notes_on_the_results": {"notes": ["Part of La 5d lies far down, among the s bands, which pull its lower mark down to −9.3 eV, and can pull its centre too, which comes out at −3.30 eV, so neither is given as a value.", "Within 1.5 eV of the Fermi level the density of states, per eV and atom and averaged over about 0.1 eV, is highest (5.00) at the upper end of that range. Within 1.5 eV of the Fermi level it is lowest (0.12) at the lower end of that range."]}, "run_times": {"this_property": ["Our DFT code, r²SCAN+rVV10 single point with density of states (12 atoms, 180 k-points, 1,210-point k-mesh for the density of states): 69 s on 16 vCPUs (AMD EPYC)."]}}